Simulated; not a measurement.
{"formula": "Cs8Br4Cl3", "space_group": "C2/m", "property": "electric field gradients and quadrupole couplings", "method": {"name": "r²SCAN+rVV10", "program": "dft", "known_error": "In our tests on 74 crystals, none a known magnet or with a U, 83 quadrupole couplings lay typically 10% from the measured ones, but small ones can be far off, and in four salts with nearly degenerate d orbitals Fe's Mössbauer splittings were mostly 1.6 to 3 times too large."}, "notes": ["The gradients are for atoms at rest. Vzz is the tensor's principal value of largest size. A coupling is the size of eQVzz/h, for the isotope's tabulated quadrupole moment Q (Stone, IAEA, INDC(NDS)-0833, 2021). A site's number counts its element's sites in the structure's order.", "The gradients are those of the magnetic state, whose order, uneven filling of the orbitals or slight distortion can give a site a gradient or an asymmetry that the structure's symmetry forbids. Where it makes a site's atoms differ, the largest is given. An NQR line leaves out the hyperfine field of that order, which would split it.", "The remaining notes are on the crystal's structure and ground state.", "r²SCAN+rVV10 can choose the wrong magnetic order, or give one to a crystal that really has none."], "caution": "Some of these results are doubtful; see the notes after them.", "values": {"sites": {"Cs1": {"Vzz_1e21_V_per_m2": 0.83, "asymmetry": 0.99, "isotope": "133Cs", "quadrupole_coupling_size_MHz": 0.069, "highest_NQR_line_MHz": 0.013}, "Cs2": {"Vzz_1e21_V_per_m2": 2.89, "asymmetry": 0.57, "isotope": "133Cs", "quadrupole_coupling_size_MHz": 0.24, "highest_NQR_line_MHz": 0.05}, "Cs3": {"Vzz_1e21_V_per_m2": 2.6, "asymmetry": 0.31, "isotope": "133Cs", "quadrupole_coupling_size_MHz": 0.216, "highest_NQR_line_MHz": 0.046}, "Cs4": {"Vzz_1e21_V_per_m2": 3.18, "asymmetry": 0.26, "isotope": "133Cs", "quadrupole_coupling_size_MHz": 0.264, "highest_NQR_line_MHz": 0.056}, "Br1": {"Vzz_1e21_V_per_m2": -0.097, "asymmetry": 0.89, "isotope": "79Br", "quadrupole_coupling_size_MHz": 0.728, "highest_NQR_line_MHz": 0.409}, "Br2": {"Vzz_1e21_V_per_m2": -0.3, "asymmetry": 0.99, "isotope": "79Br", "quadrupole_coupling_size_MHz": 2.27, "highest_NQR_line_MHz": 1.31}, "Br3": {"Vzz_1e21_V_per_m2": -0.28, "asymmetry": 0.77, "isotope": "79Br", "quadrupole_coupling_size_MHz": 2.08, "highest_NQR_line_MHz": 1.14}, "Cl1": {"Vzz_1e21_V_per_m2": 0.048, "asymmetry": 0.32, "Vzz_axis": "along c", "isotope": "35Cl", "quadrupole_coupling_size_MHz": 0.094, "highest_NQR_line_MHz": 0.048}, "Cl2": {"Vzz_1e21_V_per_m2": -0.139, "asymmetry": 0.74, "Vzz_axis": "at 42° to its shortest bond (to Cs)", "isotope": "35Cl", "quadrupole_coupling_size_MHz": 0.275, "highest_NQR_line_MHz": 0.149}}}, "structure": {"cell": {"a": 14.216, "b": 14.216, "c": 10.061, "beta": 135.04}, "sites": [["Cs", "4g", 0, 0.2541, 0], ["Cs", "4h", 0, 0.2481, 0.5], ["Cs", "4i", 0.2522, 0, 0.5081], ["Cs", "4i", 0.2525, 0, 0.9962], ["Br", "2a", 0, 0, 0], ["Br", "2d", 0, 0.5, 0.5], ["Br", "4e", 0.25, 0.25, 0], ["Cl", "2b", 0, 0.5, 0], ["Cl", "4f", 0.25, 0.25, 0.5]], "relaxed_in": "r²SCAN+rVV10", "starting_structure": "a calculated one from the Alexandria database"}, "ground_state": {"method": "r²SCAN+rVV10", "program": "dft", "energy_above_hull_meV_per_atom": 56, "magnetic_order": "ferromagnetic", "kind_of_order_is_decided_in_this_method": false}, "notes_on_the_results": {"notes": ["By Löwdin's projections, Cl1's p orbital along the axis of Vzz holds 1.84 electrons, and the two across it 1.84 each on average; Cl2's p orbital along the axis of Vzz holds 1.84 electrons, and the two across it 1.84 each on average. These counts move charge from anions to cations, so they compare only between sites with like neighbours, and to about 0.03 electron. In our tests an imbalance of under 0.2 electron followed the gradient poorly.", "Where the asymmetry is near 1, Vzz's sign and axis say little.", "The remaining notes are on the crystal's structure and ground state.", "The magnetic order is undecided, since a rougher run with opposed spins, which are slight within the atomic spheres, ended near or below parallel spins and wasn't followed up.", "In r²SCAN+rVV10, a gap as narrow as this crystal's is often half the real one, or less."]}, "run_times": {"this_property": ["r²SCAN+rVV10 single point with electric field gradients (15 atoms, 60 k-points, spin-polarised): 52 s on 16 vCPUs (Intel Xeon).", "r²SCAN+rVV10 single point (15 atoms, 60 k-points, spin-polarised): 28 s on 16 vCPUs (AMD EPYC).", "Together these used 21 vCPU-minutes."]}}